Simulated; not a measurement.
{"material": "amorphous SiO₂/largely crystalline HfO₂ with an oxide layer of 75% Po and 25% In", "family": "dipole layers between amorphous silica and largely crystalline hafnia", "design": {"dopant": "Po", "codopant": "In", "share": 25}, "added_cations_1e14_per_cm2": {"In": 1.81, "Po": 5.44}, "method": "Learned potentials made this structure. NEP89 quenched the two films, and PET-MAD relaxed them, and then, with every mass set to 25 u, melted the middle of the stack at 5000 K, held it at 3200 K for 4.5 ps, cooled it to 1400 K in 9 ps and then to 100 K, and relaxed it. r²SCAN at 500 eV (PAW, Γ point, dipole correction) then relaxed it for up to 12 steps, towards 0.12 eV/Å. Atoms tagged 0 stayed where the potentials put them, and those tagged 2 moved as one body. The undoped stacks' and crystalline oxides' values were calculated beforehand in the DFT code, with the same PAW files. A threshold shift is the vacuum step of a blank, which is the same stack with a layer of HfO₂, less this stack's.", "check_against_measurements": "This method missed its check: for six elements, differences between mean shifts were 0.32 V off, where 0.25 was allowed and predicting no change gives 0.44. That supports a large change's direction, and not its size. The other quantities are unchecked. No measured shift was compared for In. No measured shift was compared for Po.", "limits": "There is no silicon channel, gate metal or fixed charge, and the layer was put at the interface by hand. The potentials have no explicit long-range electrostatics. PET-MAD's energies favour large dipoles more than r²SCAN's do, so it probably exaggerates differences between layers. The slab's free faces can set its gap. The melt's height is fixed by an assumed volume for each oxide, which the added thickness mostly repeats.", "note": "This is one small glass. Its step scatters from glass to glass by 0.6 to 1.2 V, depending on the layer, so only the mean of many is a prediction. A state's shares are as the DFT code divides it among the atoms, and another division would give other shares.", "zero_of_the_shifts": "The blank only adds HfO₂ to HfO₂, which should shift nothing, yet its vacuum step lies 0.26 ± 0.05 V from that of the stack with no layer, for an unknown cause. So the zero of these shifts is unsure by about that much, and those from the blank were mostly more negative than the measured ones.", "threshold_shift_of_all_cells_V": {"mean": -0.716, "standard_error": 0.068, "cells": 125, "mean_from_the_stack_with_no_layer": -0.455}, "r2SCAN": {"vacuum_step_hafnia_less_silica_eV": -0.145, "slab_gap_eV": 2.899, "highest_filled_state_shares": {"O": 0.92, "Si": 0.0, "Hf": 0.04, "In": 0.0, "Po": 0.03}, "lowest_empty_state_shares": {"O": 0.49, "Si": 0.01, "Hf": 0.03, "In": 0.06, "Po": 0.42}, "threshold_shift_V": -1.532, "largest_force_left_eV_per_angstrom": 0.221, "dopants": {"In": {"effective_coordination_number": 4.24, "oxygen_bond_angstrom": 2.101, "share_of_its_oxygens_on_Si": 0.12, "share_of_its_oxygens_on_Hf": 0.5}, "Po": {"effective_coordination_number": 3.71, "oxygen_bond_angstrom": 2.093, "share_of_its_oxygens_on_Si": 0.33, "share_of_its_oxygens_on_Hf": 0.58}}, "Si_O_Si_bridges": 43, "oxygens_on_one_Si": 11, "O_O_bonds": 0}, "structure_from_the_learned_potentials": {"cell_angstrom": [10.5, 10.5, 30.0], "elements": "O O O O Si O O Si Si Si O O Si O O O O Si Si O O O O O Si Si O Si O O O O O Si Si Si O Si Si Si Si O O O O O O Si O O O O O O O O O O Si Si Si O O Si O O Si O O O Si O O O Hf O O Hf O O O Hf O O Hf O Hf Hf O O O O Hf Hf Hf O O O Hf Hf O O O O O O O Hf Hf Hf Hf O O Hf Hf O O O O Hf O O Hf Hf O Hf O Hf O O O Hf O O O O O O Hf O O O O O O In O O O O O Po In O O O Po Po O O O O Po O O Po Po", "tags": "01001011111001110110111010011010100000000111001001101010000100000110111021211212122221222112111221122222221111111222111112112112121212122222121111111111111111111111111", "positions_angstrom": [[6.782, 2.084, 7.705], [0.574, 8.744, 12.612], [2.41, 1.189, 8.502], [6.141, 0.869, 5.465], [6.045, 7.169, 13.857], [6.708, 7.78, 6.734], [5.924, 4.186, 11.536], [9.266, 1.687, 11.907], [9.461, 6.339, 9.381], [6.995, 9.05, 11.889], [1.702, 0.973, 10.953], [4.824, 8.987, 5.586], [7.979, 6.825, 7.152], [4.855, 2.002, 12.244], [4.872, 6.185, 9.903], [10.298, 7.132, 10.542], [10.348, 5.186, 8.387], [2.647, 0.303, 9.87], [9.848, 7.852, 11.958], [9.706, 1.882, 8.108], [0.084, 2.6, 12.122], [6.563, 8.678, 13.429], [8.386, 5.499, 10.275], [5.014, 4.557, 7.902], [5.33, 0.886, 11.235], [10.426, 5.354, 6.772], [1.465, 5.712, 6.32], [1.539, 1.928, 12.24], [2.186, 9.308, 9.49], [2.702, 5.34, 8.598], [9.763, 6.411, 15.687], [10.083, 3.88, 6.215], [9.118, 0.635, 13.089], [9.359, 0.531, 8.942], [7.016, 2.098, 6.092], [4.957, 0.007, 6.194], [5.346, 5.989, 5.644], [6.513, 0.741, 8.562], [1.21, 9.049, 8.226], [5.143, 7.518, 6.253], [9.977, 2.309, 6.561], [7.273, 6.687, 14.812], [8.545, 8.78, 11.564], [4.268, 5.09, 16.523], [9.336, 6.486, 6.276], [7.905, 10.429, 8.581], [4.104, 0.103, 10.552], [2.366, 6.455, 7.471], [0.948, 1.643, 6.226], [6.553, 0.101, 11.911], [6.079, 1.498, 9.918], [7.331, 5.355, 7.341], [4.627, 7.204, 14.654], [8.602, 1.874, 5.752], [3.864, 3.764, 10.326], [1.222, 7.476, 8.016], [6.362, 3.542, 5.692], [3.753, 7.246, 7.117], [2.174, 0.802, 6.906], [4.996, 7.141, 11.201], [5.979, 4.816, 6.622], [10.334, 9.829, 8.501], [5.356, 10.391, 7.791], [4.13, 4.898, 9.219], [1.809, 9.721, 6.878], [6.008, 8.369, 10.786], [4.278, 3.561, 11.982], [3.577, 0.885, 6.086], [9.367, 0.923, 10.477], [4.375, 4.395, 13.373], [8.853, 7.242, 14.666], [8.545, 7.534, 8.472], [7.645, 5.606, 22.708], [0.436, 5.514, 19.492], [2.393, 6.725, 23.005], [2.367, 1.388, 20.883], [2.213, 3.28, 15.65], [9.395, 1.473, 23.006], [7.418, 10.374, 19.806], [7.643, 8.132, 22.516], [5.472, 2.102, 15.724], [4.143, 4.141, 24.105], [4.135, 2.884, 22.522], [5.894, 8.097, 24.468], [2.393, 1.476, 23.006], [9.93, 9.384, 20.297], [5.895, 6.723, 23.0], [4.142, 9.39, 24.103], [2.396, 5.291, 24.535], [4.599, 10.282, 14.573], [0.758, 2.462, 19.005], [0.64, 8.131, 22.518], [8.052, 8.61, 20.442], [5.783, 0.473, 18.87], [4.042, 2.868, 20.408], [5.896, 5.289, 24.528], [0.641, 2.882, 22.524], [5.693, 4.064, 20.222], [10.329, 10.308, 14.473], [5.894, 1.474, 23.004], [9.394, 2.846, 24.476], [2.391, 8.098, 24.474], [5.893, 0.038, 24.531], [2.394, 0.04, 24.532], [4.143, 0.359, 22.712], [7.643, 2.882, 22.52], [6.678, 5.179, 17.671], [6.801, 5.651, 19.639], [7.653, 2.517, 20.289], [0.628, 3.775, 20.451], [4.127, 7.853, 20.342], [10.49, 4.05, 16.988], [1.563, 0.914, 13.563], [0.643, 9.387, 24.103], [7.644, 9.386, 24.101], [9.394, 0.036, 24.533], [10.115, 1.253, 15.748], [2.511, 4.103, 20.55], [5.973, 7.096, 20.967], [0.752, 0.457, 19.948], [9.341, 6.987, 20.971], [7.644, 0.357, 22.714], [0.876, 2.181, 16.938], [1.675, 9.037, 17.352], [9.393, 8.095, 24.471], [0.63, 7.591, 20.174], [1.862, 6.463, 14.015], [7.645, 4.14, 24.101], [4.733, 6.47, 18.974], [9.393, 5.289, 24.53], [6.101, 10.068, 17.056], [0.644, 4.138, 24.107], [5.788, 1.586, 20.873], [5.893, 2.849, 24.472], [2.525, 0.869, 16.43], [0.644, 0.355, 22.713], [0.646, 5.604, 22.714], [2.392, 2.848, 24.478], [9.396, 6.723, 23.001], [4.135, 8.134, 22.518], [9.525, 1.739, 20.83], [4.143, 5.608, 22.713], [8.048, 2.749, 11.827], [8.39, 4.335, 19.961], [7.661, 7.421, 18.938], [3.063, 5.012, 14.784], [1.916, 9.171, 19.577], [3.547, 7.609, 11.74], [4.667, 9.536, 19.602], [5.852, 6.48, 12.426], [9.309, 6.869, 13.131], [5.095, 6.925, 16.994], [5.598, 3.44, 17.387], [0.407, 7.588, 18.032], [3.323, 7.964, 17.182], [2.402, 6.932, 20.914], [9.671, 5.741, 17.656], [6.425, 0.279, 15.229], [4.376, 2.117, 18.561], [2.634, 3.068, 12.371], [0.678, 0.242, 17.966], [1.26, 9.096, 15.367], [2.559, 8.233, 13.539], [8.959, 8.855, 14.888], [7.049, 2.185, 18.416], [7.295, 3.744, 10.23], [3.382, 1.657, 14.803]]}, "structure_after_r2SCAN": {"cell_angstrom": [10.5, 10.5, 30.0], "elements": "O O O O Si O O Si Si Si O O Si O O O O Si Si O O O O O Si Si O Si O O O O O Si Si Si O Si Si Si Si O O O O O O Si O O O O O O O O O O Si Si Si O O Si O O Si O O O Si O O O Hf O O Hf O O O Hf O O Hf O Hf Hf O O O O Hf Hf Hf O O O Hf Hf O O O O O O O Hf Hf Hf Hf O O Hf Hf O O O O Hf O O Hf Hf O Hf O Hf O O O Hf O O O O O O Hf O O O O O O In O O O O O Po In O O O Po Po O O O O Po O O Po Po", "tags": "01001011111001110110111010011010100000000111001001101010000100000110111021211212122221222112111221122222221111111222111112112112121212122222121111111111111111111111111", "positions_angstrom": [[6.782, 2.084, 7.705], [0.658, 8.67, 12.61], [2.41, 1.189, 8.502], [6.141, 0.869, 5.465], [6.172, 7.078, 13.71], [6.708, 7.78, 6.734], [5.95, 4.135, 11.209], [9.324, 1.652, 11.971], [9.477, 6.342, 9.376], [7.093, 9.013, 11.793], [1.724, 0.975, 10.944], [4.824, 8.987, 5.586], [7.979, 6.825, 7.152], [4.97, 2.009, 12.226], [4.867, 6.214, 9.823], [10.37, 7.104, 10.506], [10.348, 5.186, 8.387], [2.667, 0.3, 9.865], [9.934, 7.81, 11.934], [9.706, 1.882, 8.108], [0.167, 2.519, 12.229], [6.691, 8.597, 13.323], [8.394, 5.505, 10.255], [5.014, 4.557, 7.902], [5.385, 0.864, 11.224], [10.426, 5.354, 6.772], [1.465, 5.712, 6.32], [1.626, 1.853, 12.292], [2.201, 9.309, 9.48], [2.702, 5.34, 8.598], [9.791, 6.27, 15.687], [10.083, 3.88, 6.215], [9.18, 0.53, 13.083], [9.359, 0.531, 8.942], [7.016, 2.098, 6.092], [4.957, 0.007, 6.194], [5.346, 5.989, 5.644], [6.513, 0.741, 8.562], [1.21, 9.049, 8.226], [5.143, 7.518, 6.253], [9.977, 2.309, 6.561], [7.353, 6.581, 14.702], [8.648, 8.755, 11.492], [4.489, 4.986, 16.396], [9.336, 6.486, 6.276], [7.905, 10.429, 8.581], [4.129, 0.117, 10.552], [2.366, 6.455, 7.471], [0.948, 1.643, 6.226], [6.612, 0.061, 11.872], [6.111, 1.498, 9.912], [7.331, 5.355, 7.341], [4.751, 7.135, 14.496], [8.602, 1.874, 5.752], [3.77, 3.781, 10.333], [1.222, 7.476, 8.016], [6.362, 3.542, 5.692], [3.753, 7.246, 7.117], [2.174, 0.802, 6.906], [5.089, 7.136, 11.119], [5.979, 4.816, 6.622], [10.334, 9.829, 8.501], [5.356, 10.391, 7.791], [4.13, 4.898, 9.219], [1.809, 9.721, 6.878], [6.097, 8.369, 10.68], [4.325, 3.533, 11.916], [3.577, 0.885, 6.086], [9.355, 0.993, 10.469], [4.498, 4.474, 13.209], [8.953, 7.103, 14.629], [8.545, 7.534, 8.472], [8.151, 5.569, 22.584], [0.93, 5.422, 19.387], [2.899, 6.688, 22.881], [2.828, 1.424, 20.765], [2.397, 3.105, 15.617], [9.901, 1.436, 22.882], [7.865, 10.128, 19.579], [8.149, 8.095, 22.392], [5.735, 2.01, 15.554], [4.649, 4.104, 23.981], [4.641, 2.848, 22.398], [6.4, 8.06, 24.344], [2.899, 1.439, 22.882], [10.366, 9.321, 20.27], [6.402, 6.686, 22.876], [4.649, 9.353, 23.979], [2.902, 5.254, 24.411], [4.782, 10.149, 14.512], [1.291, 2.43, 18.901], [1.146, 8.094, 22.395], [8.517, 8.444, 20.314], [6.297, 0.37, 18.734], [4.544, 2.721, 20.288], [6.403, 5.252, 24.404], [1.148, 2.845, 22.4], [6.213, 3.954, 20.166], [10.46, 10.129, 14.412], [6.401, 1.437, 22.881], [9.9, 2.809, 24.352], [2.897, 8.061, 24.35], [6.4, 0.001, 24.407], [2.901, 0.003, 24.408], [4.649, 0.322, 22.589], [8.149, 2.845, 22.397], [6.948, 5.107, 17.468], [7.073, 5.62, 19.417], [8.092, 2.604, 20.147], [1.324, 3.734, 20.36], [4.599, 7.863, 20.254], [10.561, 3.854, 16.949], [1.742, 0.774, 13.545], [1.15, 9.35, 23.979], [8.15, 9.349, 23.978], [9.901, -0.001, 24.409], [10.293, 1.086, 15.662], [3.172, 4.13, 20.358], [6.479, 7.108, 20.802], [1.114, 0.435, 19.883], [9.851, 6.892, 20.843], [8.151, 0.32, 22.59], [1.006, 2.086, 16.884], [1.973, 9.068, 17.289], [9.899, 8.058, 24.347], [1.102, 7.563, 20.059], [1.999, 6.316, 14.018], [8.152, 4.103, 23.977], [5.098, 6.476, 18.837], [9.899, 5.252, 24.406], [6.465, 9.99, 16.865], [1.151, 4.101, 23.984], [6.314, 1.476, 20.717], [6.399, 2.812, 24.349], [2.746, 0.658, 16.438], [1.151, 0.318, 22.589], [1.152, 5.567, 22.59], [2.899, 2.812, 24.354], [9.902, 6.686, 22.877], [4.641, 8.097, 22.395], [9.952, 1.718, 20.689], [4.649, 5.571, 22.59], [8.141, 2.77, 11.944], [8.755, 4.398, 19.614], [8.201, 7.222, 18.773], [3.21, 4.835, 14.732], [2.322, 9.209, 19.432], [3.692, 7.625, 11.743], [5.042, 9.516, 19.415], [6.029, 6.426, 12.256], [9.386, 6.785, 13.064], [5.28, 6.829, 16.813], [6.021, 3.306, 17.207], [0.758, 7.595, 17.983], [3.555, 7.884, 16.969], [2.89, 6.933, 20.782], [9.985, 5.639, 17.713], [6.64, 0.196, 15.041], [4.854, 2.028, 18.421], [2.736, 2.978, 12.454], [0.802, 0.194, 17.938], [1.437, 8.994, 15.294], [2.7, 8.084, 13.593], [9.057, 8.725, 14.839], [7.523, 2.1, 18.287], [7.522, 3.656, 10.246], [3.545, 1.455, 14.803]]}, "run_times": ["melt and quench of 2 cells with the learned potential PET-MAD, 64 runs (167 atoms): 2,156 to 4,934 s each on 4 vCPUs (AMD EPYC, Intel Xeon).", "r²SCAN relaxation, 125 runs (167 atoms): 555 to 2,486 s each on 16 vCPUs (AMD EPYC, Intel Xeon).", "HSE06 single point, 4 runs (167 atoms): 668 to 1,699 s each on 16 vCPUs (AMD EPYC, Intel Xeon)."]}